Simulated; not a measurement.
{"formula": "Ba3Ag4As4", "space_group": "Immm", "property": "relaxed structure and formation energy", "method": {"name": "r²SCAN+rVV10", "program": "dft"}, "notes": ["A learned potential took the relaxation's first steps, and DFT finished it. No distortion of lower symmetry was looked for, except any that an order of spins or orbitals brings, so the crystal may be unstable against one.", "The hull is built from a list of measured and predicted phases of these elements, in the same method. Most of those were relaxed by a learned potential and then loosely by DFT, which in a few left the potential's cell as it was.", "In our tests the cohesive energies of 22 transition metals missed by 0.4 eV per atom on average, and a compound carries its elements' errors in proportion.", "The states at the Fermi level are averaged over about 0.1 eV.", "A label such as Ba1 counts that element's sites, in the structure's order.", "The formation energy is relative to bcc Ba, fcc Ag and grey As.", "Our list of phases has no other structure of this formula, so none was compared."], "values": {"formation_energy_eV_per_atom": -0.758, "energy_above_hull_meV_per_atom": 33, "cohesive_energy_eV_per_atom": 3.63, "band_gap_eV": 0.0, "states_at_fermi_level_per_eV_per_atom": 0.12, "unenhanced_sommerfeld_coefficient_mJ_per_K2_per_mol_of_atoms": 0.28, "density_g_per_cm3": 7.07, "volume_Å3_per_atom": 24.41, "magnetic_order": "none", "dimensions_of_bonding": 3, "is_polar": false, "nearest_neighbours_Å": {"As–As": 2.52, "Ag–As": 2.75, "Ba–Ag": 3.32, "Ba–As": 3.35}, "neighbours": {"Ba1": "6 As (2 at 3.35 and 4 at 3.36 Å), 8 Ag at 3.79 Å and 4 Ba at 4.14 Å [BaAs₆ octahedron]", "Ba2": "6 Ag (4 at 3.32 and 2 at 3.40 Å), 8 As (2 at 3.36, 4 at 3.40 and 2 at 3.83 Å) and 3 Ba (1 at 4.09 and 2 at 4.14 Å)", "Ag": "4 As (1 at 2.75, 1 at 2.86 and 2 at 2.88 Å), 1 Ag at 2.76 Å and 3 Ba (2 at 3.32 and 1 at 3.40 Å) [AgAs₄ tetrahedron, angles 102 to 115°]", "As1": "1 As at 2.52 Å, 2 Ag at 2.75 Å and 6 Ba (2 at 3.36 and 4 at 3.40 Å)", "As2": "6 Ag (2 at 2.86 and 4 at 2.88 Å) and 5 Ba (1 at 3.35, 2 at 3.36 and 2 at 3.83 Å)"}, "lowest_mixture_of_other_formulas": [{"formula": "BaAgAs", "space_group": "P6_3/mmc", "share_of_atoms": 0.682, "formation_energy_eV_per_atom": -0.948, "structure_is_from": "the Materials Project"}, {"formula": "BaAs3", "space_group": "C2/m", "share_of_atoms": 0.182, "formation_energy_eV_per_atom": -0.795, "structure_is_from": "the Materials Project"}, {"formula": "Ag", "share_of_atoms": 0.136}], "energy_above_that_mixture_meV_per_atom": 33}, "structure": {"cell": {"a": 4.824, "b": 7.205, "c": 15.449}, "sites": [["Ba", "2a", 0, 0, 0], ["Ba", "4j", 0.5, 0, 0.3676], ["Ag", "8l", 0, 0.3085, 0.3335], ["As", "4h", 0, 0.1748, 0.5], ["As", "4i", 0, 0, 0.2166]], "relaxed_in": "r²SCAN+rVV10", "before_relaxation": {"source": "a calculated one from the Open Quantum Materials Database", "space_group": "Immm", "cell": {"a": 4.843, "b": 7.319, "c": 15.54}, "sites": [["Ba", "2a", 0, 0, 0], ["Ba", "4j", 0.5, 0, 0.3688], ["Ag", "8l", 0, 0.3078, 0.3324], ["As", "4h", 0, 0.1755, 0.5], ["As", "4i", 0, 0, 0.217]]}}, "notes_on_the_results": {"notes": ["Through its 6 As, Ba1 shares faces with 4 Ba, edges with 2 Ba and 8 Ag, and corners with 12 Ba (Ba–As–Ba 134 to 140°) and 4 Ag. Through its 8 As, Ba2 shares faces with 5 Ba and 6 Ag, edges with 6 Ba, and corners with 8 Ba and 14 Ag. Through its 4 As, Ag shares faces with 3 Ba, edges with 2 Ba and 3 Ag, and corners with 8 Ba and 10 Ag (Ag–As–Ag 102 to 149°).", "The relaxed crystal is itself among the listed phases, one from OQMD.", "No lower state came from starting with parallel spins.", "It has no gap, as the valence and conduction bands overlap, by at least 0.50 eV."], "on_the_method": {"known_error": "On compounds with a large volume per atom in our tests, it missed measured formation enthalpies by 0.06 eV per atom and volumes by 1.7% on average. Its competing phases and elements may have used any of our builds. Put on one zero, their energies agreed within 0.13 meV per atom in nine of ten, but about one magnetic run in fifty ended in another state."}}, "run_times": {"relaxation_and_ground_state": ["The learned potential PET-MAD, first guess at the structure, which DFT may not use (11 atoms): 12 s on 4 vCPUs (AMD EPYC).", "r²SCAN+rVV10 single point, 2 runs (11 atoms): 10 s (135 k-points, light settings) and 16 s (48 k-points, spin-polarised) on 4 vCPUs (AMD EPYC).", "r²SCAN+rVV10 single point, 3 runs (11 atoms): from 5 s (135 k-points, spin-polarised, light settings) to 12 s (320 k-points) on 16 vCPUs (AMD EPYC), summing to 24 s.", "r²SCAN+rVV10 relaxation (11 atoms, 135 k-points, 6 steps): 11 s on 16 vCPUs (AMD EPYC).", "r²SCAN+rVV10 single point with band energies, 4 runs (11 atoms, 200 k-points): from 8 s (bands at 22 k-points) to 21 s (bands at 479 k-points) on 16 vCPUs (AMD EPYC), summing to 58 s.", "Together these used 27 vCPU-minutes."]}}